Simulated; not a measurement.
{"formula": "EuY2UN4", "space_group": "P2_1/m", "property": "magnetic ground state among collinear orders", "method": {"name": "r²SCAN", "program": "dft", "known_error": "On compounds of Ce, Yb and the actinides in our tests, it told rightly whether a magnet has a net moment or is an antiferromagnet in 29 of 41, and gave moments to 30 of 43 that have no magnetic order. Its competing phases and elements may have used any of our builds. Put on one zero, their energies agreed within 0.13 meV per atom in nine of ten, but about one magnetic run in fifty ended in another state."}, "notes": ["The moments are spins alone, and a site's is that within a sphere whose radius is about 0.4 of its atom's shortest bond.", "A label such as Eu2 counts that element's sites, in the structure's order.", "The values with spin–orbit coupling rest on a further run, with no atom moved and the spins started along c. All the others leave it out. A small change in an actinide's spin doesn't show that the coupling matters little.", "The polarisation is averaged over about 0.1 eV.", "Eu's filled 4f levels lie too high, and can add states of one spin at the Fermi level, so the polarisation may be far too large.", "r²SCAN puts Eu's filled 4f levels too high, which narrows the gap of a compound of divalent Eu or closes it, and its volume can be 5% too small.", "The moments on uranium are the spins alone, without the orbital moment, which opposes the spin and is usually as large or larger. The real moments on uranium, and their order, may be quite different, and in many such metals they vanish.", "DFT can miss strong correlation in the 5f bands of uranium, so the real states at the Fermi level may be quite different.", "r²SCAN can give a metal moments that are too large, or that the real one lacks, and can choose the wrong order."], "caution": "Some of these results are doubtful; see the notes after them.", "structure": {"cell": {"a": 6.032, "b": 7.013, "c": 11.612, "beta": 100.51}, "sites": [["Eu", "2e", 0.1244, 0.25, 0.8749], ["Eu", "2e", 0.6262, 0.25, 0.3746], ["Y", "4f", 0.1243, 0.5001, 0.3746], ["Y", "4f", 0.3746, 0.5003, 0.125], ["U", "2e", 0.375, 0.25, 0.6251], ["U", "2e", 0.8758, 0.25, 0.1239], ["N", "2a", 0, 0, 0], ["N", "2d", 0.5, 0, 0.5], ["N", "2e", 0.0351, 0.25, 0.5111], ["N", "2e", 0.2177, 0.25, 0.2396], ["N", "2e", 0.5319, 0.25, 0.0109], ["N", "2e", 0.7163, 0.25, 0.7378], ["N", "4f", 0.2556, 0.0105, 0.7446]], "relaxed_in": "r²SCAN", "starting_structure": "a calculated one, made by putting other elements into a structure from the Materials Project or the Crystallography Open Database and relaxing it with the learned potential PET-OMat"}, "values": {"magnetic_order": "ferromagnetic", "kind_of_order_is_decided_in_this_method": true, "net_moment_μB_per_formula_unit": 8.38, "magnetisation_T": 0.81, "site_moments_μB": {"Eu2": 6.44, "Eu1": 6.44, "Y2": 0.03, "U2": 1.43, "U1": 1.03, "N2": -0.11, "N1": -0.12, "N7": -0.11, "N4": -0.06, "N6": -0.06, "N3": -0.05, "N5": -0.07}, "spin_polarisation_at_fermi_level_percent": 42, "with_spin_orbit": {"sizes_of_spin_moments_μB": {"Eu": 6.39, "U": {"from": 0.92, "to": 1.28}}, "net_spin_moment_μB_per_formula_unit": 8.14}, "without_it_on_the_same_k_points": {"sizes_of_spin_moments_μB": {"Eu": 6.43, "U": {"from": 1.01, "to": 1.42}}, "net_spin_moment_μB_per_formula_unit": 8.28}, "list_of_orders_from_another_structure_or_filling": [{"order": "parallel spins", "energy_meV_per_magnetic_atom": 0}, {"order": "spins opposed in half of the U–U pairs at 4.95 Å, half at 6.02 Å and half at 7.00 Å", "energy_meV_per_magnetic_atom": 1.5}, {"order": "spins opposed in all of the U–U pairs at 4.95 Å, half at 6.02 Å and none at 7.00 Å (0.8 to 1.1 μB on U)", "energy_meV_per_magnetic_atom": 6.2}, {"order": "spins opposed in half of the U–U pairs at 4.95 Å, half at 6.02 Å and all at 7.00 Å (0.9 μB on U)", "energy_meV_per_magnetic_atom": 7.5}, {"order": "Eu opposed to U (0.6 μB on U)", "energy_meV_per_magnetic_atom": 20}]}, "ground_state": {"method": "r²SCAN", "program": "dft", "energy_above_hull_meV_per_atom": 34}, "notes_on_the_results": {"notes": ["By their coarse meshes of k-points, the list's energies can be several meV off.", "The runs in the list of orders had another structure, spin state or filling of the orbitals than the ground state, so their energies don't measure the coupling of its spins.", "The crystal's relaxation began in space group I4/mmm with 8 atoms in the primitive cell, and didn't keep that symmetry.", "A partly filled 5f shell has several states in r²SCAN, and a calculation can end in one that is up to 0.1 eV per atom above the lowest, with another gap and another ranking of the magnetic orders. In our tests, r²SCAN's volumes for metals with moments on uranium ran from 4% too small to 7% too large. An order of the 5f electrons can distort a crystal far more here than it really does: in our tests it strained a cubic one by 3.5%. In our tests against measurement, r²SCAN bound U₂N₃ too strongly, by 0.12 to 0.15 eV per atom, though it had UN's formation energy right.", "The pairs of U spins that N bridges at over 140° are U–N–U at 4.94 Å (180°) and 4.97 Å (180°).", "This is the lowest state found from 14 collinear starts. The list's distances and energies, per Eu or U atom, are from rougher runs with fewer k-points, on the structure to which parallel spins first relaxed. With the two compared states relaxed and with the full k-points, the best other state lies 9.6 meV per Eu or U atom higher. The list leaves out further states, from +7.9 up.", "Parallel spins gain 22 meV per Eu or U atom on leaving the crystal's symmetry, under which the electrons share a degenerate level's orbitals equally. That comes from filling some of those orbitals rather than others, together with the distortion, and mostly from the filling if the atoms hardly move.", "Spin–orbit coupling takes the ground state's density of states at the Fermi level from 0.33 to 0.50 per eV per atom. So large a change may come from a sharp peak, and is then unreliable."]}}